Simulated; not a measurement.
{"formula": "Mg4In2Bi", "space_group": "Cmcm", "property": "Bader charges", "method": {"name": "r²SCAN, with Bader's analysis of the density", "program": "our DFT code", "known_error": "In our tests on over 100 crystals, our DFT code's and VASP's mean charges of an element differed by 0.01 e in the median, and by about 0.3 e at most, in perchlorates, where our DFT code's match a calculation with all the electrons."}, "notes": ["Sites are numbered by element in the order of the structure's list, and are given only where an element's atoms differ by 0.05 e or more.", "A Bader charge is not an oxidation state: in a salt it's usually smaller, and in an alloy it also counts how the atoms share the space.", "Our own script averages the atoms' charges, and gives any maximum of the density on a bond between two like atoms of a non-metal or metalloid to those atoms.", "Electrons between the atoms, as in an electride, count as an atom's unless the density has a maximum there.", "The values leave out spin–orbit coupling."], "structure": {"cell": {"a": 3.443, "b": 13.707, "c": 14.947}, "sites": [["Mg", "4a", 0, 0, 0], ["Mg", "4c", 0, 0.3361, 0.25], ["Mg", "8f", 0, 0.3289, 0.6442], ["In", "8f", 0, 0.3276, 0.0537], ["Bi", "4c", 0, 0.0269, 0.25]], "relaxed_in": "r²SCAN", "starting_structure": "a calculated one from the Alexandria database"}, "values": {"mean_charges_e": {"Mg": 1.28, "In": -1.67, "Bi": -1.78}, "charges_of_unlike_sites_e": {"Mg1": 1.37, "Mg2": 1.25, "Mg3": 1.25}, "mean_basin_volumes_Å3": {"Mg": 10.5, "In": 42.4, "Bi": 49.6}}, "ground_state": {"method": "r²SCAN", "program": "our DFT code", "energy_above_hull_meV_per_atom": 127, "magnetic_order": "none"}, "run_times": {"this_property": ["Our DFT code, r²SCAN single point with Bader charges (14 atoms, 324 k-points): 19 s on 16 vCPUs (Intel Xeon)."]}}